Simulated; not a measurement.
{"formula": "Zr2ZnSi2", "space_group": "C2/m", "property": "optical response and colour of a metal", "method": {"name": "r²SCAN", "program": "dft", "known_error": "In our tests on 21 metals, its reflectance near 633 nm missed the measured one by 4 percentage points in the median, but by 19 to 28 in copper, TiN and AuAl₂, and in an earlier test by 38 in VN."}, "notes": ["The spectrum is that of independent particles, without local fields or spin–orbit coupling. The free electrons' damping isn't calculated, but taken as 0.1 eV. The transitions between bands are smeared by 0.1 eV, and their lifetimes, which would smooth peaks and dips, are left out.", "A reflectance is a flat surface's at normal incidence, and the colour is that of its mirror reflection in daylight. They and ε are means over polarisations. The film is free-standing and has that mean ε, and the sunlight is AM1.5G. The sphere is far smaller than the wavelength, and a value for a range is a mean over photon energy.", "The lowest plasmon is taken as the first energy at which ε₁ rises through zero with an ε₂ under 2, or under 5 if that zero is sharp. The strongest peak of energy loss can lie far higher. Over 8 eV ε₁ often grazes zero, so the plasmon can be many eV wide, and another zero could have counted. Its energy hasn't been tested against measurement."], "values": {"unscreened_plasma_energy_of_free_electrons_eV": 2.2, "least_unscreened_plasma_energy_over_polarisations_eV": 1.94, "polarisation_of_plasmon_and_onset": "in the direction in which the crystal conducts best", "lowest_plasmon_eV": 17.42, "interband_onset_eV": null, "reflectance_percent": {"450 nm": 47, "550 nm": 50, "633 nm": 51, "650 nm": 51}, "permittivity_at_633_nm": {"ε1": 5.1, "ε2": 20}, "interband_ε2": {"0.5 eV": 67, "0.75 eV": 47, "1 eV": 36, "1.25 eV": 30, "1.5 eV": 24, "2 eV": 20, "3 eV": 16, "5 eV": 12}, "colour_CIELAB": {"L*": 76, "a*": 0, "b*": 3, "C*": 3}, "sunlight_absorbed_by_an_opaque_piece_percent": 46, "daylight_through_a_10_nm_film_percent": 23, "width_of_hyperbolic_range_eV": 0.0, "absorption_of_a_small_sphere_in_water_um2_per_um3": {"400 to 700 nm": 12, "700 to 1350 nm": 4.9}, "mean_interband_ε2_from_800_to_2500_nm": 38}, "structure": {"cell": {"a": 10.143, "b": 3.874, "c": 9.598, "beta": 116.54}, "sites": [["Zr", "4i", 0.0112, 0, 0.178], ["Zr", "4i", 0.1928, 0, 0.6065], ["Zn", "4i", 0.292, 0, 0.1626], ["Si", "4i", 0.3643, 0, 0.9374], ["Si", "4i", 0.467, 0, 0.6048]], "relaxed_in": "r²SCAN", "starting_structure": "a calculated one from the Alexandria database"}, "ground_state": {"method": "r²SCAN", "program": "dft", "energy_above_hull_meV_per_atom": 47, "magnetic_order": "none"}, "notes_on_the_results": {"notes": ["The free electrons' plasma energy is 2.20 eV (2.3 at 14° from a, 2.3 at 41° from c and 1.9 along b). The plasmon is given for light polarised in the direction in which the crystal conducts best. That polarisation's ε₁ first rises through zero at 0.85 eV, but with an ε₂ of 39 that is too damped to count as a plasmon. The lowest zero that is sharp, or has little loss, is the plasmon at 17.42 eV.", "For light polarised in the direction in which the crystal conducts best, the ε₂ of the transitions between bands is already over 1 at 0.3 eV, the lowest energy that is looked at, so no onset is given. A clear window, in which it stays under 1 just above the plasmon, is looked for only where the plasmon lies under 5 eV.", "At 633 nm, depending on the polarisation, the reflectance runs from 49 to 53%, a contrast of 4 points.", "The absorption of a small sphere of it in water has no strong, clear peak between 0.5 and 5 eV, but rises to 43 μm² per μm³ by 5 eV. The sphere's plasmon needs ε₁ near −3.5 and a small ε₂.", "From 3.53 eV to 5.16 eV, ε₁ is negative for one polarisation and positive for another, and that is the widest of several such stretches. But to count as hyperbolic it has to be larger in size than ε₂ in both, and no such range is 0.05 eV wide. Within that stretch it comes nearest at 3.84 eV, where ε is −1.9 + 14i at 9° from a and 2.2 + 16i along b."]}, "run_times": {"this_property": ["r²SCAN single point with independent-particle optics (10 atoms, 450 k-points, 116 bands, k·p interpolation between the k-points): 50 s on 16 vCPUs (AMD EPYC)."]}}